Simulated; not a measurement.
{"formula": "BaLa2Ru", "space_group": "R3m", "property": "electric field gradients and quadrupole couplings", "method": {"name": "r²SCAN", "program": "dft", "known_error": "These runs use the DFT code's usual PAW data, as the ground state did."}, "notes": ["The gradients are for atoms at rest. Vzz is the tensor's principal value of largest size. A coupling is the size of eQVzz/h, for the isotope's tabulated quadrupole moment Q (Stone, IAEA, INDC(NDS)-0833, 2021). A site's number counts its element's sites in the structure's order.", "The gradients are those of the magnetic state, whose order, uneven filling of the orbitals or slight distortion can give a site a gradient or an asymmetry that the structure's symmetry forbids. Where it makes a site's atoms differ, the largest is given. An NQR line leaves out the hyperfine field of that order, which would split it.", "The remaining notes are on the crystal's structure and ground state.", "r²SCAN can give a metal moments that are too large, or that the real one lacks, and can choose the wrong order."], "caution": "Some of these results are doubtful; see the notes after them.", "values": {"sites": {"Ba": {"Vzz_1e21_V_per_m2": 2.92, "asymmetry": 0.0, "isotope": "137Ba", "quadrupole_coupling_size_MHz": 16.7, "highest_NQR_line_MHz": 8.35}, "La1": {"Vzz_1e21_V_per_m2": 6.99, "asymmetry": 0.0, "Vzz_axis": "along c", "isotope": "139La", "quadrupole_coupling_size_MHz": 34.8, "highest_NQR_line_MHz": 7.46}, "La2": {"Vzz_1e21_V_per_m2": 5.41, "asymmetry": 0.0, "Vzz_axis": "along c", "isotope": "139La", "quadrupole_coupling_size_MHz": 26.9, "highest_NQR_line_MHz": 5.77}, "Ru": {"Vzz_1e21_V_per_m2": -4.75, "asymmetry": 0.0, "isotope": "101Ru", "quadrupole_coupling_size_MHz": 52.8, "highest_NQR_line_MHz": 15.8}}}, "structure": {"cell": {"a": 4.278, "c": 29.659}, "sites": [["Ba", "3a", 0, 0, 0], ["La", "3a", 0, 0, 0.2174], ["La", "3a", 0, 0, 0.4543], ["Ru", "3a", 0, 0, 0.8356]], "relaxed_in": "r²SCAN", "starting_structure": "a calculated one from the Alexandria database"}, "ground_state": {"method": "r²SCAN", "program": "dft", "energy_above_hull_meV_per_atom": null, "magnetic_order": "ferromagnetic"}, "notes_on_the_results": {"notes": ["At Ba and Ru, a coarser mesh of k-points may change the gradient by up to a quarter, or by 0.04 × 10²¹ V/m² where it is small.", "The remaining notes are on the crystal's structure and ground state.", "We don't give the energy above the hull, which is in doubt."]}, "run_times": {"this_property": ["r²SCAN single point with electric field gradients (4 atoms, 8,000 k-points, spin-polarised): 7.2 min on 16 vCPUs (Intel Xeon).", "r²SCAN single point with electric field gradients on a coarser k-mesh as a check (4 atoms, 3,200 k-points, spin-polarised): 8.1 min on 4 vCPUs (Intel Xeon).", "Together these used 2.5 vCPU-hours."]}}